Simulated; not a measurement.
{"formula": "CrMnRhGe", "space_group": "F-43m", "property": "optical response and colour of a metal", "method": {"name": "r²SCAN", "program": "dft", "known_error": "In our tests on 21 metals, its reflectance near 633 nm missed the measured one by 4 percentage points in the median, but by 19 to 28 in copper, TiN and AuAl₂, and in an earlier test by 38 in VN."}, "notes": ["The spectrum is that of independent particles, without local fields or spin–orbit coupling. The free electrons' damping isn't calculated, but taken as 0.1 eV. The transitions between bands are smeared by 0.1 eV, and their lifetimes, which would smooth peaks and dips, are left out.", "A reflectance is a flat surface's at normal incidence, and the colour is that of its mirror reflection in daylight. They and ε are means over polarisations. The film is free-standing and has that mean ε, and the sunlight is AM1.5G. The sphere is far smaller than the wavelength, and a value for a range is a mean over photon energy. The dip is the lowest clear local minimum from 390 to 750 nm, and its place is only rough.", "These are the figures of the magnetic order that is given, and can change much with that order. The plasma energy and colour can be far off if the moments are false.", "The lowest plasmon is taken as the first energy at which ε₁ rises through zero with an ε₂ under 2, or under 5 if that zero is sharp. The strongest peak of energy loss can lie far higher. Over 8 eV ε₁ often grazes zero, so the plasmon can be many eV wide, and another zero could have counted. Its energy hasn't been tested against measurement.", "The remaining notes are on the crystal's structure and ground state.", "r²SCAN puts the magnetic metals Cr, Fe and Co too low in energy beside many of their compounds, so one that has been made can seem unstable, most of all where that element is among its competing phases.", "r²SCAN can give a metal moments that are too large, or that the real one lacks, and can choose the wrong order."], "structure": {"cell": {"a": 6.029}, "sites": [["Cr", "4a", 0, 0, 0], ["Mn", "4c", 0.25, 0.25, 0.25], ["Rh", "4b", 0.5, 0.5, 0.5], ["Ge", "4d", 0.75, 0.75, 0.75]], "relaxed_in": "r²SCAN", "starting_structure": "a calculated one from the Alexandria database"}, "values": {"unscreened_plasma_energy_of_free_electrons_eV": 3.24, "lowest_plasmon_eV": 18.91, "interband_onset_eV": null, "reflectance_percent": {"450 nm": 45, "550 nm": 46, "633 nm": 47, "650 nm": 47}, "permittivity_at_633_nm": {"ε1": 13, "ε2": 18}, "dip_in_reflectance": {"wavelength_nm": 480, "reflectance_percent": 42}, "interband_ε2": {"0.5 eV": 25, "0.75 eV": 16, "1 eV": 15, "1.25 eV": 13, "1.5 eV": 14, "2 eV": 18, "3 eV": 18, "5 eV": 11}, "colour_CIELAB": {"L*": 73, "a*": 2, "b*": 1, "C*": 2}, "sunlight_absorbed_by_an_opaque_piece_percent": 54, "daylight_through_a_10_nm_film_percent": 25, "absorption_of_a_small_sphere_in_water_um2_per_um3": {"400 to 700 nm": 9.4, "700 to 1350 nm": 4.6}, "mean_interband_ε2_from_800_to_2500_nm": 16}, "ground_state": {"method": "r²SCAN", "program": "dft", "energy_above_hull_meV_per_atom": 50, "magnetic_order": "ferrimagnetic"}, "notes_on_the_results": {"notes": ["The mean ε₁ first rises through zero at 0.73 eV, but with an ε₂ of 19 that is too damped to count as a plasmon. The lowest zero that is sharp, or has little loss, is the plasmon at 18.91 eV.", "Up to 8 eV, the mean ε₂ of the transitions between bands has local peaks of 19 at 2.1 eV, 22 at 3.7 eV and 9.4 at 6.6 eV. It is already over 1 at 0.3 eV, the lowest energy that is looked at, so no onset is given. A clear window, in which it stays under 1 just above the plasmon, is looked for only where the plasmon lies under 5 eV.", "Between 0.5 and 5 eV, a small sphere of it in water absorbs with its most prominent peak at 3.12 eV, where its cross-section for each volume is 15 μm² per μm³ and ε is 6.6 + 15i. By 5 eV that cross-section has risen further, to 48. The sphere's plasmon needs ε₁ near −3.5 and a small ε₂."]}, "run_times": {"this_property": ["r²SCAN single point with independent-particle optics (4 atoms, 16×16×16 k-mesh, 64 bands, k·p interpolation between the k-points, spin-polarised): 1.8 min on 4 vCPUs (AMD EPYC)."]}}